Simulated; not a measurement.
{"fragment": "SiBrCl2", "formula": "SiBrCl2", "face": "TaSi₂(10-12)", "about": "Part of a network of reactions for the thermal atomic layer deposition of TaSi2 on itself. The slab was cut from the crystal at rev-vdW-DF2's lattice (a = 4.800, c = 6.586 Å), and is 7.6 Å thick, with its lowest 52% of atoms held and Si outermost. In rev-vdW-DF2 it had the lowest surface energy of 24 endings of 6 low-index faces that aren't polar, each in its smallest cell, at chemical potentials midway between those of the film's equilibria with its two neighbouring solids. In rev-vdW-DF2's tests of this slab with Cl, CO and an adatom, a finer k-mesh than the energies' moved an energy of adsorption by up to 0.009 eV (0.6%), a wider cell (where the site was the same) by 0.01 eV (0.7%), and more held layers by 0.06 eV (3.8%), where the percentages are of those energies' mean size.", "method": "Plane-wave PAW DFT. rev-vdW-DF2 made the structures and vibrations, from starts that learned potentials proposed, and r²SCAN+rVV10, optB88-vdW and RPBE are single points on those structures. optB88-vdW is close kin to rev-vdW-DF2, so their agreement shows little, and RPBE has no dispersion, so it binds large fragments too weakly. A star marks what is adsorbed. Each fragment is alone in its cell on a clean face, where a film that grows is crowded and rough. Energies are electronic, with no zero-point energy unless they say so. The slab is Ta27Si60, with its lowest 45 atoms held, in a cell of 1.53 nm² by 25 Å, with a dipole correction. Its k-mesh is 2×2 shifted for structures and 3×3 shifted for energies, which are extrapolated from a Gaussian smearing of 0.2 eV. Each energy had a search for lower electronic states. rev-vdW-DF2's also tested for a magnet, and the other methods have spin only where it found one. Free molecules and solids were relaxed in rev-vdW-DF2 too, in cells and meshes of their own, and each method has one cutoff for them and the slab. Atoms count as bonded within 1.22 times the sum of their covalent radii plus 0.1 Å, and hollows of different stacking aren't told apart. Wavenumbers are with the slab held still, so by the reduced mass the stretch of a bond to one of its atoms is too low, by up to about half where that atom is much the lighter.", "search": "The learned potential PET-MAD relaxed 112 starts, which were made by docking it at random sites. It then tried 64 changes to the lowest. Another learned potential relaxed 144 more starts. DFT relaxed 5 of the proposed structures.", "known_errors": ["Against 9 binding energies of H, O and small molecules on Ru, Rh and Ir, derived from measurements, the mean absolute error was 0.33 eV (29% of the mean size) in rev-vdW-DF2, 0.49 (43%) in r²SCAN+rVV10, 0.33 (29%) in optB88-vdW and 0.29 (25%) in RPBE. In rev-vdW-DF2, all of them were too strong. RPBE's error is mostly that of NH₃ and two alkanes, which it binds too weakly or not at all. In rev-vdW-DF2, 7 differences between them of over 0.2 eV (0.61 on average) were 25% off, and 100% had the right sign. So rev-vdW-DF2 missed our pass mark (0.2 eV and 25%, with differences under 50% off and 85% right in sign). Trends between faces are barely tested. No measured case had a halogen, a precursor or a large ligand, or was on Mo or a compound.", "A random 75 early fragments were searched again, about three times as hard and from another seed. In rev-vdW-DF2 that found a state over 0.1 eV lower (3% of a mean formation energy) in 6 of them, by at most 0.8 eV. The larger ones among them had had about 50 to 65 starts on PET-MAD, where later ones have 112."], "first_starts_that_became_something_else_on_PET-MAD": {"SiCl2* + Br*": 15, "SiBrCl* + Cl*": 10, "SiCl* + Br* + Cl*": 6, "SiBr* + 2 Cl*": 1}, "formation_energy_eV": {"reaction": "2 HCl(g) + SiH4(g) + HBr(g) → SiBrCl2* + 3.5 H2(g)", "rev-vdW-DF2": -3.39, "r²SCAN+rVV10": -3.4, "optB88-vdW": -3.45, "RPBE": -2.15, "range": "1.30 eV, 42% of their mean size (0.06 eV without RPBE)", "signs": "agree"}, "in_rev-vdW-DF2": {"bonded": "Si to 1 Ta; Br to 1 Ta", "bonds_to_the_slab_Å": {"Si2–Ta(s)": [2.58], "Br4–Ta(s)": [2.96]}, "own_bonds_Å": {"Cl1–Si2": 2.1, "Si2–Cl3": 2.1, "Si2–Br4": 2.45}, "bader_charge_e": -0.53, "bader_charges_e": {"Cl1": -0.73, "Si2": 1.48, "Cl3": -0.73, "Br4": -0.56}, "work_function_eV": {"clean": 4.94, "with_it": 5.18}, "d_band_centre_of_the_bonded_atoms_when_clean_eV": 0.62, "largest_move_of_a_slab_atom_Å": 0.17, "wavenumbers_cm-1": "36 43 45 84 89 115 138 139 222 275 473 480", "poses_and_their_eV_above_it_on_the_structures_mesh": [["Si to 1 Ta; Br to 1 Ta", 0.0], ["Si to 1 Si and 1 Ta; Br to 1 Si", 0.03], ["Si to 1 Si and 1 Ta; Cl to 1 Ta; Br to 1 Si", 0.19], ["Cl to 1 Ta; Si to 1 Si and 1 Ta", 0.23]], "structure_Å": "Cl1 0.00 0.00 3.05; Si2 -1.51 -0.71 1.77; Cl3 -2.53 -2.02 3.06; Br4 -3.02 1.21 1.75; Ta(s) -1.10 -1.15 -0.75; Ta(s) -2.51 1.75 -1.12"}, "doubts": ["Some of these results are doubtful; see the notes after them."], "notes_on_the_results": {"doubts": ["In DFT 1 of its 5 starts didn't stay whole, and the lowest of those became SiCl2* + Br*, so this minimum may be a high and short-lived one, whose energy is no guide to how strongly the face binds it."]}, "run_times": ["a search for a fragment's poses with the learned potential PET-MAD (91 atoms): 566 s on 16 vCPUs (AMD EPYC).", "relaxations with a learned potential, and not DFT (91 atoms): 23 s on one shared H100.", "rev-vdW-DF2 relaxation of a slab, 6 runs (87 to 91 atoms): 36 to 459 s each on 16 vCPUs (AMD EPYC).", "rev-vdW-DF2 single point on a slab, with a search for lower electronic states, 4 runs (87 to 91 atoms): 24 to 408 s each on 16 vCPUs (AMD EPYC, Intel Xeon).", "r²SCAN+rVV10 single point on a slab, with a search for lower electronic states, 2 runs (87 to 91 atoms): 135 to 281 s each on 16 vCPUs (AMD EPYC).", "optB88-vdW single point on a slab, with a search for lower electronic states, 2 runs (87 to 91 atoms): 43 to 95 s each on 16 vCPUs (AMD EPYC).", "RPBE single point on a slab, with a search for lower electronic states, 2 runs (87 to 91 atoms): 48 to 97 s each on 16 vCPUs (AMD EPYC).", "rev-vdW-DF2 force constants of an adsorbate by finite differences in the DFT code (91 atoms): 702 s on 16 vCPUs (AMD EPYC)."]}